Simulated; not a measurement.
{"formula": "CoTi3Se6", "space_group": "R-3", "property": "magnetic moments under pressure", "method": {"name": "r²SCAN, from cells of slightly less and more volume with the shape and atoms relaxed, at 0 K", "program": "dft", "known_error": "In our tests of r²SCAN on three strongly magnetic metals, the net moment's fall with pressure was within 12% of the measured one in two of them, but three times too small in YFe₂, and in 29 crystals whose d ln m/d ln V was 1 or more, another meta-GGA found no magnetic order in half, and typically differed by a factor of two in the rest."}, "notes": ["The remaining notes are on the crystal's structure and ground state.", "Without a U, r²SCAN can turn an insulating sulfide or selenide with moments into a metal, as r²SCAN did GaV₄S₈ in our tests, though most such metals had no gap in HSE06 either.", "r²SCAN can give a metal moments that are too large, or that the real one lacks, and can choose the wrong order.", "r²SCAN puts the magnetic metals Cr, Fe and Co too low in energy beside many of their compounds, so this crystal's energy above the hull may be too high."], "structure": {"cell": {"a": 6.197, "c": 17.945}, "sites": [["Co", "3a", 0, 0, 0], ["Ti", "3b", 0, 0, 0.5], ["Ti", "6c", 0, 0, 0.1657], ["Se", "18f", 0.0016, 0.333, 0.4149]], "relaxed_in": "r²SCAN", "starting_structure": "a calculated one from the Open Quantum Materials Database"}, "values": {"log_moment_slope_with_log_volume": 1.28, "hydrostatic_bulk_modulus_GPa": 59.5}, "ground_state": {"method": "r²SCAN", "program": "dft", "energy_above_hull_meV_per_atom": 6, "magnetic_order": "antiferromagnetic"}, "notes_on_the_results": {"notes": ["With 2% less and more volume (steps of 0.02 in ln V), and the shape and atoms relaxed, in the same magnetic order, the pressure changes by +1.25 and −1.13 GPa, which is a bulk modulus of 59.5 GPa. Each 1% of volume changes a by 0.28% and c by 0.43%.", "The integral of the spin density's size, which is 0.25 μB per atom, changes by −2.49% when squeezed and by +2.61% when stretched, so d ln m/d ln V is 1.28."]}, "run_times": {"this_property": ["r²SCAN relaxation in a fixed cell, 9 runs (20 atoms, 224 k-points, spin-polarised): from 1.8 min (1 step) to 4.4 min (4 steps) on 16 vCPUs (AMD EPYC), summing to 27 min."]}}